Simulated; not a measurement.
{"formula": "CuInHfSe2S", "space_group": "Cmcm", "property": "electronic permittivity and Born charges", "method": {"name": "HSE06 perturbation theory, with the ions held, on the structure from r²SCAN", "program": "dft", "known_error": "In our tests of HSE06 on 19 crystals without moments, the electronic permittivity was typically 2% from the measured one, and at worst 35% too low."}, "notes": ["The structure's stability wasn't tested in HSE06.", "The values leave out spin–orbit coupling.", "The remaining notes are on the crystal's structure and ground state.", "r²SCAN puts Cu's and Ag's filled d levels too high, so such a compound's gap is typically 0.6 to 1.1 eV too narrow, and can close."], "caution": "Some of these results are doubtful; see the notes after them.", "structure": {"cell": {"a": 3.787, "b": 14.353, "c": 9.839}, "sites": [["Cu", "4c", 0, 0.4644, 0.25], ["In", "4c", 0, 0.7316, 0.25], ["Hf", "4a", 0, 0, 0], ["Se", "8f", 0, 0.3706, 0.0474], ["S", "4c", 0, 0.0574, 0.25]], "relaxed_in": "r²SCAN", "starting_structure": "a calculated one from the Open Quantum Materials Database"}, "values": {"electronic_permittivity": null, "refractive_index": null, "principal_refractive_indices": null, "birefringence": null, "reflectance_below_the_gap": null, "electronic_polarisability_Å3_per_formula_unit": null, "electronic_permittivity_tensor": null, "born_charges_e": null}, "ground_state": {"method": "r²SCAN", "program": "dft", "energy_above_hull_meV_per_atom": 71, "magnetic_order": "none"}, "notes_on_the_results": {"notes": ["Those differ slightly, which adds to the error of any difference between the runs, and can by itself fail a check.", "The numbers that follow are only as calculated, and are too unsure to count as results. The response to a field didn't converge with the k-points of our usual mesh, and no finer one was run.", "Electronic permittivity ε∞, with the ions held: 10.02 along a, 9.62 along b and 10.71 along c, with a mean of 10.12. Well below the gap and above the vibrations, the mean gives a refractive index of 3.181, and the birefringence is 0.171.", "Born charges in e, as means over directions: Cu +0.24 (principal values +0.09, +0.18 and +0.45), In +2.64 (principal values +2.04, +2.47 and +3.40), Hf +5.86 (principal values +3.59, +6.86 and +7.13), Se −2.91 (principal values −3.84, −2.93 and −1.98), S −2.91 (principal values −5.05, −2.00 and −1.69).", "Where the gap without exact exchange is narrow or closed, as it is here, HSE06's electronic permittivity can be far off."]}, "run_times": {"this_property": ["HSE06 single point (12 atoms, 48 k-points): 35 s on 16 vCPUs (Intel Xeon).", "HSE06 DFPT permittivity and Born charges with their ground state (12 atoms, 48 k-points): 33 min on 32 vCPUs (Intel Xeon).", "r²SCAN DFPT permittivity and Born charges with their ground state (12 atoms, 48 k-points): 3.4 min on 16 vCPUs (Intel Xeon).", "r²SCAN DFPT permittivity and Born charges with their ground state (12 atoms, 144 k-points, 1,152-point k-mesh for the density and further k-points of its own for the field's response): 4.5 min on 16 vCPUs (Intel Xeon).", "Together these used 20 vCPU-hours."]}}